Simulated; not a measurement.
{"formula": "C20H12Cd3N14S6", "space_group": "P-1", "property": "relaxed structure and formation energy", "method": {"name": "r²SCAN+rVV10", "program": "dft", "known_error": "On molecular and organic crystals with hydrogen in our tests, none with a Hubbard U, it put 14 formation energies 0.1 eV per atom below their measured enthalpies, and made volumes 5% too small, on average. Its competing phases and elements may have used any of our builds. Put on one zero, their energies agreed within 0.13 meV per atom in nine of ten, but about one magnetic run in fifty ended in another state."}, "notes": ["The hull is built from a list of measured and predicted phases of these elements, in the same method. Most of those were relaxed by a learned potential and then loosely by DFT, which in a few left the potential's cell as it was.", "The formation energy leaves out zero-point energy, which matters with so much hydrogen.", "An organic compound can lie far above the hull and still keep, since its bonds change only over high barriers.", "The groups are judged by their atoms' distances, and leave out bonds to metals.", "A label such as Cd1 counts that element's sites, in the structure's order.", "The formation energy is relative to hcp Cd, graphite, N₂ molecules, H₂ molecules and orthorhombic S₈.", "Our list of phases has no other structure of this formula, so none was compared.", "The gap in r²SCAN+rVV10 is typically 20 to 30% too narrow, by our tests."], "structure": {"cell": {"a": 6.865, "b": 8.427, "c": 13.747, "alpha": 86.9, "beta": 84.67, "gamma": 68.71}, "sites": [["Cd", "1a", 0, 0, 0], ["Cd", "2i", 0.1453, 0.5354, 0.6832], ["C", "2i", -0.0108, 0.7001, 0.4666], ["C", "2i", 0.1081, 0.3028, 0.1049], ["C", "2i", 0.2578, 0.8514, 0.7804], ["C", "2i", 0.2791, 0.8659, 0.1889], ["C", "2i", 0.3175, 0.9222, 0.3983], ["C", "2i", 0.3546, 0.8778, 0.4941], ["C", "2i", 0.3897, 0.3876, 0.8907], ["C", "2i", 0.4405, 0.7621, 0.2444], ["C", "2i", 0.4521, 0.7146, 0.0534], ["C", "2i", 0.5038, 0.2917, 0.5076], ["N", "2i", -0.0018, 0.6784, 0.5513], ["N", "2i", 0.047, 0.2379, 0.0472], ["N", "2i", 0.2375, 0.7519, 0.7297], ["N", "2i", 0.2872, 0.8398, 0.0942], ["N", "2i", 0.3967, 0.3639, 0.7952], ["N", "2i", 0.4342, 0.7837, 0.3443], ["N", "2i", 0.4564, 0.3493, 0.598], ["H", "2i", 0.1438, 0.9667, 0.2212], ["H", "2i", 0.2207, 0.0401, 0.3653], ["H", "2i", 0.2556, 0.49, 0.9228], ["H", "2i", 0.2885, 0.9561, 0.557], ["H", "2i", 0.4348, 0.3743, 0.4474], ["H", "2i", 0.4572, 0.6977, 0.9755], ["S", "2i", 0.0309, 0.2622, 0.6502], ["S", "2i", 0.1868, 0.4003, 0.1835], ["S", "2i", 0.283, 0.994, 0.849]], "relaxed_in": "r²SCAN+rVV10", "before_relaxation": {"source": "a measured one from the Crystallography Open Database", "space_group": "P-1", "cell": {"a": 7.031, "b": 8.618, "c": 13.737, "alpha": 87.89, "beta": 85.17, "gamma": 68.06}, "sites": [["Cd", "1a", 0, 0, 0], ["Cd", "2i", 0.1433, 0.5263, 0.686], ["C", "2i", 0.0004, 0.6931, 0.4694], ["C", "2i", 0.1045, 0.3004, 0.1046], ["C", "2i", 0.2524, 0.8402, 0.7818], ["C", "2i", 0.2813, 0.8625, 0.1896], ["C", "2i", 0.3179, 0.9178, 0.4006], ["C", "2i", 0.3577, 0.873, 0.4948], ["C", "2i", 0.3891, 0.3775, 0.8932], ["C", "2i", 0.4422, 0.764, 0.2435], ["C", "2i", 0.4538, 0.7197, 0.0532], ["C", "2i", 0.4991, 0.2899, 0.509], ["N", "2i", 0.0156, 0.6693, 0.5512], ["N", "2i", 0.0526, 0.2304, 0.0493], ["N", "2i", 0.2386, 0.738, 0.7347], ["N", "2i", 0.2876, 0.8392, 0.0939], ["N", "2i", 0.3945, 0.3559, 0.7966], ["N", "2i", 0.4354, 0.7848, 0.3444], ["N", "2i", 0.4511, 0.3461, 0.5999], ["H", "2i", 0.1681, 0.9454, 0.2206], ["H", "2i", 0.2275, 0.02, 0.3788], ["H", "2i", 0.2761, 0.4603, 0.9242], ["H", "2i", 0.301, 0.9378, 0.5502], ["H", "2i", 0.4436, 0.3522, 0.4544], ["H", "2i", 0.4632, 0.7019, 0.9863], ["S", "2i", 0.0265, 0.266, 0.6475], ["S", "2i", 0.1753, 0.4053, 0.1817], ["S", "2i", 0.2709, 0.9887, 0.8481]]}}, "values": {"formation_energy_eV_per_atom": 0.06, "energy_above_hull_meV_per_atom": 275, "cohesive_energy_eV_per_atom": 4.88, "band_gap_eV": 2.45, "gap_is_direct": false, "least_direct_gap_eV": 2.49, "density_g_per_cm3": 2.2, "volume_Å3_per_atom": 13.41, "magnetic_order": "none", "covalent_groups_of_non_metals_per_formula_unit": {"CNS": 6, "C7H6N4": 2}, "dimensions_of_bonding": 2, "is_polar": false, "nearest_neighbours_Å": {"C–H": 1.08, "C–N": 1.17, "N–N": 1.36, "C–S": 1.63, "Cd–N": 2.23}, "neighbours": {"Cd1 and Cd2": "4 N at 2.23 to 2.42 Å and 2 S at 2.70 to 2.76 Å [CdN₄S₂ octahedron, angles 68 to 104°]", "C1, C2 and C3": "1 N at 1.17 Å and 1 S at 1.63 Å (N–C–S 178 to 179°)", "C4, C5, C7, C9 and C10": "1 H at 1.08 Å, 1 N at 1.32 to 1.36 Å and 1 C at 1.37 to 1.41 Å (N–C–C 107 to 121°)", "C6": "1 H at 1.08 Å and 2 C at 1.37 and 1.41 Å (C–C–C 105°)", "C8": "2 N at 1.33 and 1.39 Å and 1 C at 1.40 Å", "N1, N2 and N3": "1 C at 1.17 Å and 1 Cd at 2.23 to 2.28 Å (C–N–Cd 148 to 159°)", "N4 and N5": "2 C at 1.32 to 1.34 Å (118 to 119° apart) and 1 Cd at 2.40 to 2.42 Å", "N6": "1 N at 1.36 Å and 2 C at 1.36 and 1.39 Å", "N7": "1 C at 1.33 Å, 1 N at 1.36 Å (C–N–N 105°) and 1 Cd at 2.39 Å", "H1, H2, H3, H4, H5 and H6": "1 C at 1.08 Å", "S1, S2 and S3": "1 C at 1.63 Å and 1 Cd at 2.70 to 2.76 Å (C–S–Cd 96 to 101°)"}, "lowest_mixture_of_other_formulas": [{"formula": "C3H6N6", "space_group": "P2_1/c", "share_of_atoms": 0.327, "formation_energy_eV_per_atom": -0.23}, {"formula": "C", "share_of_atoms": 0.298}, {"formula": "(NH4)2S5", "space_group": "P2_1/c", "share_of_atoms": 0.164, "formation_energy_eV_per_atom": -0.3, "structure_is_from": "the Materials Project"}, {"formula": "CdS", "space_group": "P6_3mc", "share_of_atoms": 0.109, "formation_energy_eV_per_atom": -0.786, "structure_is_from": "the Materials Project"}, {"formula": "N2", "space_group": "P4_2/mnm", "share_of_atoms": 0.102, "formation_energy_eV_per_atom": -0.047, "structure_is_from": "the Materials Project"}], "energy_above_that_mixture_meV_per_atom": 275}, "measured": ["Measured at 298 K: a = 7.031 Å, b = 8.618 Å, c = 13.737 Å, α = 87.89°, β = 85.17° and γ = 68.06° (Yang and Shi, Acta Crystallographica E, 2008; COD 2219926). The relaxed volume is 4.1% smaller. In the measured cell, the relaxed fractional coordinates put every atom but H within 0.14 Å of its measured place, and every H within 0.25 Å. A measured place of H is often rough, above all where it was found with X-rays, which hardly see H and put it too near the atom that it is bonded to. One C atom's nearest N in the measured crystal lies at 1.14 Å, and in the relaxed one those two lie 1.17 Å apart. Either the calculation or the measurement may be at fault, since published coordinates are often much less sure than the cell."], "notes_on_the_results": {"notes": ["DFT reaches this structure both by itself and after a learned potential has taken the relaxation's first steps. No distortion of lower symmetry was looked for, except any that an order of spins or orbitals brings, so the crystal may be unstable against one.", "The strongest bonds, judged by their lengths, form layers, and the shortest contact between those is N–H at 2.72 Å. Between atoms other than H it is C–S at 3.33 Å.", "No moments survive from a start with parallel spins.", "The band gap is indirect, from Γ to the zone-boundary point k = (0, 0.5, 0). The least direct gap lies at a point near k = (0.33, 0, 0.5). Here k is in the reciprocal axes of the conventional cell."]}, "run_times": {"relaxation_and_ground_state": ["The learned potential PET-MAD, first guess at the structure, which DFT may not use (55 atoms): 37 s on 4 vCPUs (AMD EPYC).", "r²SCAN+rVV10 single point, 2 runs (55 atoms, 18 k-points, spin-polarised): 15 to 20 s each on 16 vCPUs (AMD EPYC).", "r²SCAN+rVV10 relaxation, 3 runs (55 atoms): from 28 s (12 k-points, 11 steps) to 46 s (18 k-points, 12 steps) on 16 vCPUs (AMD EPYC), summing to 1.8 min.", "r²SCAN+rVV10 single point with band energies, 2 runs (55 atoms, 18 k-points): 34 s (bands at 74 k-points) and 37 s (bands at 95 k-points) on 16 vCPUs (AMD EPYC).", "Together these used 59 vCPU-minutes."]}}